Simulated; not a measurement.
{"formula": "Ba2In2O5", "space_group": "Pmm2", "property": "surface energy and band edges", "of": {"face": "(1 1 0)", "terminations": ["O (out of InO), with Ba (out of BaO) at 0.81 Å and InO2 at 1.86 Å beneath it as cut", "O (out of BaO), with In (out of InO) at 0.85 Å and BaO at 1.67 Å beneath it as cut"]}, "method": {"name": "r²SCAN on a slab", "program": "dft"}, "notes": ["The cut isn't flat, but goes round some atoms.", "The cut breaks 19.7 Ba–O (2.79 to 3.16 Å) and 7.4 In–O (2.06 to 2.36 Å) bonds per nm², for the two new faces together.", "The slab's two sides differ, so its energy and stress are their means, and any pair of numbers is in the order of the terminations.", "The slab is bare and stoichiometric. A learned potential (PET-OMat) chose its cut.", "The remaining notes are on the crystal's structure and ground state.", "The gap of an oxide of Zn, Cd, In or tetravalent Sn in r²SCAN is often half the real one."], "caution": "Some of these results are doubtful; see the notes after them.", "values": {"mean_surface_energy_J_per_m2": null, "ionisation_energy_eV": null, "electron_affinity_eV": null}, "structure": {"cell": {"a": 4.12, "b": 8.627, "c": 4.253}, "sites": [["Ba", "2g", 0, 0.2176, 0], ["In", "1c", 0.5, 0, 0.4905], ["In", "1d", 0.5, 0.5, 0.5727], ["O", "1a", 0, 0, 0.5058], ["O", "1b", 0, 0.5, 0.7631], ["O", "1c", 0.5, 0, 0.9905], ["O", "2h", 0.5, 0.2723, 0.4477]], "relaxed_in": "r²SCAN", "starting_structure": "a calculated one from the Alexandria database", "slab": {"atoms": 45, "thickness_A": 18.6, "surface_cell": {"a": 4.25, "b": 9.56, "gamma": 90.0}}}, "ground_state": {"method": "r²SCAN", "program": "dft", "energy_above_hull_meV_per_atom": 60, "magnetic_order": "none"}, "notes_on_the_results": {"notes": ["As cut, the slab seems to have an electric field inside, from a polar cut or from charge that passes between its sides, and it wasn't relaxed. Another termination of this face needn't have one. Such a field tilts a slab's levels, and makes its energy depend on its thickness. So its figures are unreliable, and none is given as a value.", "The remaining notes are on the crystal's structure and ground state.", "Another structure of this formula, one from the Materials Project in space group Ima2, lies 59 meV per atom below the crystal."], "on_the_method": {"known_error": "None applies, since it gives no value."}}, "run_times": {"this_property": ["The learned potential PET-OMat, first guess at the structure, which DFT may not use (9 atoms): 7 s on 4 vCPUs (AMD EPYC).", "The learned potential PET-OMat, screening and relaxations of candidate slabs, 6 runs (at most 128 atoms): from 28 s (1 face) to 5.8 min (12 faces) on 16 vCPUs, summing to 12 min.", "r²SCAN single point, 30 runs: from 19 s (9 atoms, 1,404 k-points) to 9.4 min (90 atoms, 42 k-points, cell with vacuum) on 16 vCPUs, summing to 69 min.", "r²SCAN single point, 12 runs: from 14 s (9 atoms, 90 k-points) to 70 s (36 atoms, 15 k-points, cell with vacuum) on 4 vCPUs (Intel Xeon), summing to 6.5 min.", "r²SCAN relaxation in a fixed cell, 10 runs (cell with vacuum): from 21 s (36 atoms, 8 k-points, 9 steps) to 10 min (90 atoms, 20 k-points, 11 steps) on 16 vCPUs, summing to 22 min.", "r²SCAN single point with band energies, 2 runs (28 k-points, bands at 26 k-points, cell with vacuum): 2.0 min (45 atoms) and 2.7 min (54 atoms) on 16 vCPUs (Intel Xeon).", "r²SCAN single point with band energies, 2 runs (9 atoms, bands at 1 k-point): 12 s (75 k-points) and 18 s (120 k-points) on 4 vCPUs (Intel Xeon).", "HSE06 single point with band energies (9 atoms, 120 k-points, bands at 1 k-point): 27 s on 16 vCPUs (Intel Xeon).", "HSE06 single point, 3 runs (cell with vacuum): from 30 s (27 atoms, 8 k-points) to 1.9 min (36 atoms, 15 k-points) on 16 vCPUs, summing to 4.1 min.", "Together these used 30 vCPU-hours.", "These runs were for 10 cuts of its faces together."]}}